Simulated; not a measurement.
{"material": "amorphous Ge₄₁As₂₈Te₃₁", "nominal_atomic_percent": {"As": 28.0, "Ge": 41.0, "Te": 31.0}, "how_its_cells_were_made": "A learned potential (a NEP) cooled 6 melts of about 100 atoms (starting temperature 1200 K) at 0.7 K/ps, under 0.3 GPa, and another, PET-MAD, annealed them. VASP, in r²SCAN+rVV10 without spin, then relaxed each glass's atoms and volume at 0 K. The melts were cooled under a load, which was chosen to bring six trial glasses near their measured densities. So fast a quench leaves more disorder than a real glass has, and the composition may really crystallise or unmix.", "cell": "Number 4 of 6. One cell's values scatter about the glass's.", "atoms_in_the_cell": {"As": 28, "Ge": 41, "Te": 31}, "structure": {"method": "A learned potential's quench, last relaxed in r²SCAN+rVV10 by our DFT code.", "cubic_cell_side_angstrom": 14.176, "positions_angstrom": {"As": [[0.92, 10.3, 5.13], [10.08, 5.1, 5.99], [7.25, 1.84, 10.56], [8.71, 12.41, 13.17], [6.57, 12.79, 12.0], [10.1, 2.57, 8.15], [0.31, 2.86, 2.17], [12.8, 5.77, 0.48], [12.94, 10.24, 3.94], [5.1, 5.14, 9.77], [3.37, 1.83, 9.7], [9.16, 4.63, 1.25], [0.13, 12.43, 8.95], [10.67, 5.86, 8.32], [1.65, 8.81, 1.25], [2.18, 4.45, 1.85], [8.33, 8.12, 3.79], [9.64, 12.99, 9.63], [5.81, 0.96, 12.39], [6.38, 2.72, 6.63], [7.42, 13.98, 9.16], [12.29, 9.61, 7.47], [0.75, 2.32, 6.69], [10.23, 8.24, 7.63], [12.61, 4.39, 2.5], [6.73, 6.62, 4.9], [5.35, 13.39, 5.98], [13.41, 4.16, 6.05]], "Ge": [[9.25, 14.02, 5.5], [9.5, 4.73, 12.91], [2.22, 8.81, 3.66], [14.13, 2.63, 13.83], [0.28, 12.65, 1.3], [8.34, 13.68, 1.08], [11.45, 7.51, 1.62], [10.05, 13.95, 11.85], [5.38, 5.07, 13.74], [1.91, 3.45, 8.56], [8.16, 8.19, 13.73], [6.12, 9.39, 12.84], [9.75, 9.13, 11.94], [1.66, 11.72, 10.84], [2.41, 13.98, 8.51], [5.56, 2.82, 9.0], [9.0, 7.03, 1.63], [4.95, 10.98, 6.01], [11.19, 0.46, 8.68], [13.79, 10.26, 1.62], [11.2, 2.7, 5.78], [14.1, 0.08, 13.62], [7.64, 4.88, 6.42], [10.61, 0.04, 2.13], [9.51, 2.11, 12.77], [13.75, 5.78, 4.15], [2.97, 13.99, 6.04], [1.62, 12.64, 4.39], [7.27, 11.81, 2.43], [1.05, 6.42, 0.7], [12.34, 7.83, 3.93], [8.22, 1.22, 7.34], [3.58, 4.36, 12.08], [7.48, 1.49, 14.1], [5.62, 7.82, 6.85], [13.12, 5.59, 8.04], [1.63, 9.81, 12.58], [10.26, 7.47, 5.24], [4.89, 5.69, 3.5], [6.91, 3.67, 0.91], [2.11, 6.37, 12.59]], "Te": [[2.94, 10.35, 7.61], [2.77, 12.82, 2.02], [5.84, 13.79, 3.47], [3.28, 5.61, 7.92], [7.3, 6.12, 12.24], [5.1, 11.59, 13.83], [2.77, 2.23, 5.04], [7.36, 9.69, 10.57], [4.71, 9.62, 3.78], [7.24, 6.37, 8.57], [4.07, 12.01, 9.56], [2.84, 2.71, 14.07], [11.35, 2.07, 0.47], [0.48, 7.82, 11.15], [14.06, 4.24, 10.09], [13.56, 0.64, 9.79], [0.03, 7.83, 7.26], [4.96, 7.04, 1.26], [9.32, 1.84, 3.77], [2.18, 6.22, 4.58], [12.41, 10.58, 9.9], [5.84, 3.26, 3.21], [13.53, 13.7, 3.53], [9.27, 11.76, 4.29], [2.18, 13.83, 12.3], [10.94, 6.62, 11.7], [7.15, 10.01, 6.93], [11.79, 13.8, 6.31], [11.53, 9.82, 0.44], [12.22, 12.72, 12.68], [3.82, 8.37, 11.82]]}}, "density": {"method": "The volume that VASP's r²SCAN+rVV10 gave after the learned potential's quench.", "known_error": "It was about 4% under the measured density in 32 chalcogenide glasses and films.", "g_per_cm3": 5.26}, "thermal_conductivity": {"method": "Calculated by the harmonic theory of Allen and Feldman, in r²SCAN+rVV10 without spin, by our plane-wave PAW DFT code. That relaxed the cell's atoms again at its volume, to 0.003 eV/Å, and found its force constants by perturbation theory, at 300 eV and Γ. They were interpolated to 4×4×4 wavevectors. The long-ranged forces of the Born charges are left out in this cell, where the filled and empty levels at that k-point, which may be a defect's, lie within 0.5 eV, and the levels there are smeared by 0.05 eV. A mode's diffusivity sums its couplings to the others by the heat flux, and we gave that sum's delta function a Gaussian's standard deviation of 0.42 meV, which is four spacings of the lower half of the modes. The modes have Bose–Einstein statistics, and the structure is frozen at every temperature. Anharmonicity, the long free paths of sound waves, any electrons' heat and a film's interfaces are left out.", "known_error": "It usually reads low, and it failed its check on changes. For about 35 chalcogenide glasses and films at room temperature, it gave a median of about 0.75 of the measured value, and 0.6 to 1.15 for eight in ten. Most bulk selenides read about 0.7, as did Ge₂Sb₂Te₅, the best-measured film, while one laboratory's films and two Te-rich glasses mostly read high. It followed the changes among bulk Ge–Ga–Se glasses, but among like tellurides it did worse than assuming none. Other temperatures are unchecked, and many such glasses soften or crystallise below 600 K.", "cautions": ["Some of these results are doubtful; see the notes after them."], "at_300_k_w_per_m_k": 0.167, "along_x_y_and_z_at_300_k_w_per_m_k": [0.165, 0.175, 0.161], "by_temperature_w_per_m_k": {"100 K": 0.151, "150 K": 0.16, "200 K": 0.164, "250 K": 0.166, "300 K": 0.167, "400 K": 0.168, "500 K": 0.168, "600 K": 0.169}, "notes_on_the_results": {"cautions": ["In this cell, some interpolated modes away from Γ are imaginary, and are left out."]}}, "run_times": ["r²SCAN+rVV10 relaxation, perturbation theory and Allen–Feldman sums in our DFT code (100 atoms): 705 s on 16 vCPUs (AMD EPYC)."]}